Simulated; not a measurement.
{"formula": "WZn6", "space_group": "Fm-3m", "property": "magnetic ground state among collinear orders", "method": {"name": "r²SCAN", "program": "dft", "known_error": "On metals with no moment on V to Ni or in an f shell in our tests, it told rightly whether a magnet has a net moment or is an antiferromagnet in 4 of 7, gave moments to 7 of 18 that have no magnetic order, and made weak magnets' moments several times too large. Its competing phases and elements may have used any of our builds. Put on one zero, their energies agreed within 0.13 meV per atom in nine of ten, but about one magnetic run in fifty ended in another state."}, "notes": ["The moments are spins alone, and a site's is that within a sphere whose radius is about 0.4 of its atom's shortest bond.", "The values with spin–orbit coupling rest on a further run, with no atom moved and the spins started along c. All the others leave it out."], "caution": "Some of these results are doubtful; see the notes after them.", "structure": {"cell": {"a": 7.615}, "sites": [["W", "4a", 0, 0, 0], ["Zn", "24d", 0, 0.25, 0.25]], "relaxed_in": "r²SCAN", "starting_structure": "a calculated one, made by putting other elements into a structure from the Materials Project or the Crystallography Open Database and relaxing it with the learned potential PET-OMat"}, "values": {"magnetic_order": "ferromagnetic", "kind_of_order_is_decided_in_this_method": false, "net_moment_μB_per_formula_unit": 0.19, "magnetisation_T": 0.02, "site_moments_μB": {"W": 0.13}, "spin_polarisation_at_fermi_level_percent": -51, "with_spin_orbit": {"sizes_of_spin_moments_μB": {"W": 0.14}, "net_spin_moment_μB_per_formula_unit": 0.21}, "without_it_on_the_same_k_points": {"sizes_of_spin_moments_μB": {"W": 0.16}, "net_spin_moment_μB_per_formula_unit": 0.24}, "list_of_orders": [{"order": "parallel spins", "energy_meV_per_magnetic_atom": 0}, {"order": "no moments", "energy_meV_per_magnetic_atom": 3.1}]}, "ground_state": {"method": "r²SCAN", "program": "dft", "energy_above_hull_meV_per_atom": 29}, "notes_on_the_results": {"notes": ["By their coarse meshes of k-points, the list's energies can be several meV off.", "The polarisation is averaged over about 0.1 eV, and is negative since it favours the minority spin.", "The magnetic order is undecided, since the lowest states are too close to rank with confidence. The values are for one of them. DFT often gives a metal weak moments that the real one lacks, so this one's may not be real.", "This is the lowest state found from four collinear starts. The list's distances and energies, per W, are from rougher runs with fewer k-points, on the structure relaxed from parallel spins. With the full k-points, and relaxed only where that promised a gain, the best other state lies 2.6 meV per W higher."]}}